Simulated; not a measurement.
{"film": "amorphous In–Hf–Zn oxide (In:Hf:Zn = 3:1:2)", "defect": "an oxygen vacancy", "series": "Oxygen vacancies in amorphous In–Hf–Zn oxide (In:Hf:Zn = 3:1:2), from site to site", "method": "Plane-wave PAW DFT in our DFT code, at the one k-point (¼, ¼, ¼) and at the film's own fixed lattice. r²SCAN found the structures, with the middle of a smooth cutoff at 330 eV in the searches and then at 540 eV. HSE06, DD-PBE0 and HISS are single points at those structures, at 510 eV. DD-PBE0 has 1/ε∞ = 0.251 of exact exchange, by the film's calculated ε∞, and HISS is a double range-separated hybrid. An even number of electrons was relaxed without spin, and then tested for a lower magnetic state in r²SCAN, but in the hybrids only at saddles with a narrow gap. \"HSE06, relaxed\" is no single point, but has each structure converged again in HSE06. At each charge DFT relaxed starting structures about the site, and for a full shell that stayed there a learned potential proposed more. The lowest form at the site was taken, which needn't be the lowest in the cell. Where hops were searched, it then settled, step by step, into any lower minimum that it reaches with its electrons kept, either over less than 0.2 eV or, if that minimum is no hop away, by a way no higher than its lowest hop. Values are for the settled form unless they say otherwise. A vacancy lies at that O site of the perfect film which is left over when all O are matched to those by the least movement, so it can move while trapped electrons stay on some of the same metals. An ionised one often settles at another site, and its main level then includes that move. Annealing, which wasn't done, would let an ionised one find lower sites and the glass close up further about it, and so raise its levels. Where no other start held two electrons, some moved metals or an O by 1 to 3 Å to make room for them, and how fast such a form arises is unknown. A formation energy has the Fermi level at the conduction edge, counts O from ½O₂ and H from ½H₂ at rest, and has Kumagai and Oba's correction for a charge's images. A level (q/q′) is the Fermi level at which those charges tie. Levels are counted from the same method's conduction edge in the perfect cell, with its atoms at rest, so a negative one is in the gap and a positive one in the band. That edge is at Γ, from a 2×2×2 mesh. Electrons that spread over more than a quarter of the atoms are the band's, and give no value. Atoms' shares and charges, lengths and harmonic wavenumbers are r²SCAN's. A free energy adds the ideal gas and three modes for each atom that comes or goes, and no other change in the film's vibrations or edges. To see whether the glass itself had relaxed, each full shell's form was undone, with any missing O put back in the best of up to 25 holes. A form one hop away wasn't, and may include such a gain. It's the end of one of the lowest few hops, and others may end lower. A metal counts as bonded to O and to H within 2.65 and 2.45 Å for In, 2.75 and 2.45 Å for Hf and 2.5 and 2.25 Å for Zn. A bond to O is broken or made if it passes that by 0.15 Å on both sides. Coordinates are in Å from the O, the vacant site, the H or the middle of two H.", "film's_making": "The film is modelled by 6 cubic and periodic cells of 145 atoms, with no surface and no hydrogen of their own. They're fully oxidised (In at +3, Hf at +4, Zn at +2), so no cation dopes them, and they have no carriers. A learned potential cooled each from a melt, at 30 K/ps from 1,900 to 700 K, at no pressure. Its cations began mixed at random, and cells so small can't show whether they would separate. 1 more of this film's cells was dropped for beginning to crystallise. r²SCAN relaxed the cells to zero pressure, though a cube keeps a shear stress, mostly of 1 to 2 GPa, and aged them: it put a vacancy (neutral, and +2) or a proton at each O, or a hydride beside each metal atom, relaxed, undid that and relaxed again, and kept forms that were over 0.04 eV lower with no O–O or metal–metal bond. A wider search can still find lower ones. A sputtered or ALD film isn't made so, and its structure may differ.", "known_errors": "A random sample of defects was repeated, across some tens of amorphous oxides of In or Sn with various other cations. At the same structures, 34 r²SCAN levels differed in VASP by 0.03 eV, and 70 formation energies by 0.05 (root mean squares; 2 and 4% of the gap). From each method's conduction edge, 136 levels lay on average 0.53 eV higher in r²SCAN than in the RPA with G₀W₀'s edge, and 0.38 higher in HSE06 (20 and 14% of G₀W₀'s gap). DD-PBE0's and HISS's differed from the RPA's by 2 and 4% of it (root mean squares), though their gaps are 19 and 23% wider. None of those was a one-electron level, or that of a hydroxyl's own search. The following tests are of the same methods in amorphous In–Ga–Zn oxides, and not in this film. At 34 sites r²SCAN's search was repeated with twice the effort and another seed. Of their 60 forms, 49 kept their energy within 0.05 eV. Seven came out lower, by up to 0.4 eV (about 30% of r²SCAN's gap), and four higher, by up to 0.75. Forms in five compositions were relaxed again in cells eight times as large, in r²SCAN at the lower cutoff and with no new search. Some bare vacancies then gave their electrons to the band, and fell by 0.4 to 1.5 eV (30% of r²SCAN's gap or more), so the small cell can hold forms that a film wouldn't. They were all three neutral ones whose filled level lay within 0.3 eV of the conduction edge, three of 13 from there to 0.7, and seven of nine at +1 within 0.6, but none of 13 deeper forms. With electrons kept at the defect, 39 levels moved by 0.05 eV (root mean square; 4% of that gap), and 81 formation energies by 0.06, but 20 others, in which more than five atoms move over 0.5 Å, by 0.18 (15%). Where the ionised vacancy barely stays at its site, how far it settles depends on the search. ", "lab_check": "Nothing that this method gives for defects in this film has been checked against measurements. Against six measured amorphous oxides with Sn or Mg, HSE06's gaps were on average 31% too narrow, and HISS's and DD-PBE0's 12 and 15% off (root mean squares). What follows is of the same method in oxides of In, Ga and Zn alone. We found no measured thermodynamic level or formation energy of this defect in an amorphous film, so those and their trends with composition are unchecked. In crystalline ZnO, each method makes the vacancy deep, with no stable +1 charge, as is observed. Its filled level's depth there was 32% (1.0 eV) less than its absorption peak's energy in HSE06, which misses our bar of 0.8 eV, and 9 to 11% less in DD-PBE0 and HISS. With no bar set, 53 neutral vacancies' filled levels in amorphous InGaZnO₄ were compared with the mean optical depths of states in two sorts of transistor, which were put down to vacancies only by comparison with DFT. On average HSE06's were 17 and 31% too shallow, DD-PBE0's 36 and 13% too deep, and HISS's within 15%. HSE06's gap of amorphous InGaZnO₄ is 21% under measured ones, and DD-PBE0's and HISS's are 8 to 9% over.", "cell": {"atoms": "In30 Hf10 Zn20 O85", "side_Å": 12.27, "film's_density_g/cm³": 7.16}, "site": "cell 4, site 125 (Hf2), an O that was chosen at random, apart from its cell's others", "that_O_in_the_perfect_film": {"its_metals_(and_how_many_O_each_has)": "Hf at 1.95 Å (6 O), Hf at 2.01 Å (6 O)", "Bader_charge_e": -1.32, "electron's_potential_energy_over_the_mean_at_O_eV": 0.32, "atoms_within_3.5_Å_xyz": "O 0.00 0.00 0.00; Hf -1.40 0.03 1.36; Hf 2.00 0.15 0.14; O 1.65 -1.23 -1.47; In -0.07 -0.44 -2.63; O -0.30 1.58 -2.28; O 1.99 -0.52 2.05; O -2.56 1.34 0.39; O -0.32 1.11 2.82; O -0.58 -1.80 2.43; O 2.13 2.12 0.83; Zn 0.91 -2.90 -0.85; O -2.65 -1.60 0.91; O -0.77 -2.35 -2.12; In -1.81 2.51 -1.23; O -0.72 3.33 0.33"}, "cell's_gap_eV": {"r²SCAN": 1.33, "HSE06": 2.31, "DD-PBE0": 3.03, "HISS": 3.18, "HSE06, relaxed": 2.39}, "calculated_static_permittivity_in_the_correction": 17.2, "charges": [{"charge": "+2", "starting_structures": "21, of which 21 went to another place or bonding", "has_settled_at_another_O_site": {"its_metals_(and_how_many_O_each_has)": "Zn at 2.00 Å (4 O), Hf at 2.02 Å (6 O), In at 2.08 Å (6 O)", "Bader_charge_e": -1.31, "electron's_potential_energy_over_the_mean_at_O_eV": 0.48}, "from_the_chosen_site_Å": 2.9, "film's_change": {"furthest_move": "O by 2.47 Å", "move_over_0.5_Å": "8 O, 1 Hf, 1 Zn and 1 In", "bonds_broken": "4 In–O, 3 Hf–O and 4 Zn–O", "bonds_made": "4 In–O, 3 Hf–O and 5 Zn–O"}, "atoms_within_3.5_Å_xyz": "Zn 1.44 -0.37 0.12; O 0.03 -1.71 0.90; O 1.35 0.64 -1.49; In -1.28 -0.35 1.83; O -1.77 0.54 -1.63; O 1.91 1.13 1.27; O -2.12 1.50 1.00; Hf -0.23 1.47 -2.43; O -0.09 2.84 -0.75; O -2.68 -1.28 0.55; O 2.56 -1.96 -0.05; Zn -1.54 -2.90 0.21; Hf -3.36 0.57 -0.55; In 1.93 2.87 0.06; O 0.04 -0.04 3.47; Zn -0.93 3.09 1.29", "formation_energy_eV": {"r²SCAN": 2.46, "HSE06": 2.51, "DD-PBE0": 3.18, "HISS": 3.45, "HSE06, relaxed": 2.57}, "of_which_the_images'_correction_in_r²SCAN_eV": 0.26}, {"charge": "+1", "starting_structures": "1, of which 1 gave electrons to the conduction band", "no_form": "r²SCAN found none here, and the hybrids weren't tried."}, {"charge": "0", "starting_structures": "53, of which 43 gave electrons to the conduction band and 10 went to another place or bonding", "no_form": "r²SCAN found none here, and the hybrids weren't tried."}], "level_(+2/0)_from_the_conduction_edge_eV": "None was found: in r²SCAN no starting structure held further electrons at the defect while that stayed at its site, so there it's a shallow donor.", "note_on_the_runs": "A run of rough relaxations has up to four, with the time of all and the steps of the longest.", "run_times": ["rough r²SCAN relaxations of a search, in our DFT code, 29 runs (144 to 145 atoms): 78 to 2,389 s each on 4 vCPUs (AMD EPYC, Intel Xeon).", "r²SCAN relaxation and single point, in our DFT code, 3 runs (144 to 145 atoms): 370 to 567 s each on 8 vCPUs (Intel Xeon).", "single points in HSE06, DD-PBE0, HISS, with the search for lower states, in our DFT code, 2 runs (144 to 145 atoms): 40 to 43 s each on one H100.", "HSE06 relaxation and single point, in our DFT code, 2 runs (144 to 145 atoms): 23 to 35 s each on one H100.", "the molecule O₂ in each method, in our DFT code (2 atoms): 559 s on 8 vCPUs (Intel Xeon).", "r²SCAN force constants by finite differences, in our DFT code (145 atoms): 383 s on 8 vCPUs (Intel Xeon).", "single points in r²SCAN, HSE06, DD-PBE0, HISS, with the search for lower states, in our DFT code (145 atoms): 110 s on one H100.", "single points in HSE06, with the search for lower states, in our DFT code (145 atoms): 35 s on one H100."]}